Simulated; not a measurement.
{"formula": "La4Sb3", "space_group": "I-43d", "property": "phonon spectrum", "method": {"name": "harmonic phonons by finite displacements in r²SCAN+rVV10", "program": "The DFT code for the forces and phonopy 4.13 for the interpolation, with our own scripts for the force constants and sums", "known_error": "In our tests on crystals that r²SCAN makes metals without moments, the entropy at 298 K was typically 2% from the measured one and at worst 13% too low (13 crystals), the highest optical frequency at Γ, without any longitudinal shift, typically 4% and at worst 14% (14), and the zone's boundary wasn't tested."}, "notes": ["The force constants are from frozen waves at 3 distinct wavevectors, on a superlattice that is at least 16 Å across.", "The electrons are smeared by 0.15 eV, which weakens any anomaly that comes from the Fermi surface.", "The sums over the modes are given whether or not the crystal survives to each temperature, and leave out anharmonicity, thermal expansion and the electrons' part.", "The k-points can move a metal's low modes far: in our tests a denser mesh raised one by half in one metal, and made a large imaginary one real in another.", "An instability that the Fermi surface causes between the calculated wavevectors could be missed, as could a weak one to a uniform strain.", "The Debye temperature is that of a Debye spectrum with the same mean frequency, and can lie far from the usual one, which rests on the sound waves.", "The dispersion's lines are in the reciprocal axes of the conventional cell, and run from Γ up to the wave that doubles the primitive cell. A point with * is interpolated, which is least sure for the lowest branches, and can make a real mode imaginary.", "The values leave out spin–orbit coupling."], "structure": {"cell": {"a": 9.675}, "sites": [["La", "16c", 0.0708, 0.0708, 0.0708], ["Sb", "12a", 0.375, 0, 0.25]], "relaxed_in": "r²SCAN+rVV10", "starting_structure": "a measured one from the Crystallography Open Database"}, "values": {"has_imaginary_modes": false, "highest_frequency_cm-1": 145, "optical_frequencies_at_gamma_cm-1": [63, 63, 63, 64, 64, 64, 66, 66, 66, 72, 72, 75, 95, 95, 95, 97, 97, 97, 97, 97, 97, 106, 106, 106, 115, 115, 120, 138, 138, 138, 140, 140, 140, 142, 142, 142, 145, 145, 145], "frequencies_at_zone_boundary_cm-1": {"N": [42, 42, 51, 51, 60, 60, 64, 64, 68, 68, 70, 70, 74, 74, 80, 80, 83, 83, 88, 88, 91, 91, 96, 96, 101, 101, 107, 107, 112, 112, 137, 137, 140, 140, 141, 141, 141, 141, 142, 142, 143, 143], "H": [50, 50, 50, 50, 54, 54, 54, 54, 54, 54, 57, 57, 86, 86, 86, 86, 86, 86, 97, 97, 97, 97, 97, 97, 108, 108, 108, 108, 108, 108, 139, 139, 139, 139, 141, 141, 141, 141, 141, 141, 143, 143]}, "dispersion_cm-1": {"(ζ, 0, 0)": {"ζ = 0": [0, 0, 0, 63, 63, 63, 64, 64, 64, 66, 66, 66, 72, 72, 75, 95, 95, 95, 97, 97, 97, 97, 97, 97, 106, 106, 106, 115, 115, 120, 138, 138, 138, 140, 140, 140, 142, 142, 142, 145, 145, 145], "ζ = 1/2*": [31, 31, 54, 54, 58, 58, 62, 63, 63, 67, 69, 70, 70, 74, 83, 83, 84, 84, 89, 92, 95, 95, 97, 101, 105, 106, 107, 107, 114, 114, 138, 138, 139, 139, 140, 141, 142, 142, 142, 143, 144, 144], "ζ = 1": [50, 50, 50, 50, 54, 54, 54, 54, 54, 54, 57, 57, 86, 86, 86, 86, 86, 86, 97, 97, 97, 97, 97, 97, 108, 108, 108, 108, 108, 108, 139, 139, 139, 139, 141, 141, 141, 141, 141, 141, 143, 143]}, "(ζ, ζ, 0)": {"ζ = 0": [0, 0, 0, 63, 63, 63, 64, 64, 64, 66, 66, 66, 72, 72, 75, 95, 95, 95, 97, 97, 97, 97, 97, 97, 106, 106, 106, 115, 115, 120, 138, 138, 138, 140, 140, 140, 142, 142, 142, 145, 145, 145], "ζ = 1/4*": [23, 28, 42, 55, 59, 61, 62, 64, 65, 67, 67, 68, 74, 78, 79, 84, 86, 88, 91, 92, 95, 96, 100, 102, 103, 105, 108, 109, 112, 117, 138, 138, 139, 139, 140, 141, 141, 142, 142, 144, 144, 144], "ζ = 1/2": [42, 42, 51, 51, 60, 60, 64, 64, 68, 68, 70, 70, 74, 74, 80, 80, 83, 83, 88, 88, 91, 91, 96, 96, 101, 101, 107, 107, 112, 112, 137, 137, 140, 140, 141, 141, 141, 141, 142, 142, 143, 143]}, "(ζ, ζ, ζ)": {"ζ = 0": [0, 0, 0, 63, 63, 63, 64, 64, 64, 66, 66, 66, 72, 72, 75, 95, 95, 95, 97, 97, 97, 97, 97, 97, 106, 106, 106, 115, 115, 120, 138, 138, 138, 140, 140, 140, 142, 142, 142, 145, 145, 145], "ζ = 1/2*": [48, 48, 53, 53, 64, 64, 64, 64, 67, 67, 67, 67, 70, 70, 83, 83, 84, 84, 84, 84, 97, 97, 97, 97, 99, 99, 102, 102, 102, 102, 139, 139, 139, 139, 139, 139, 142, 142, 142, 142, 142, 142], "ζ = 1": [50, 50, 50, 50, 54, 54, 54, 54, 54, 54, 57, 57, 86, 86, 86, 86, 86, 86, 97, 97, 97, 97, 97, 97, 108, 108, 108, 108, 108, 108, 139, 139, 139, 139, 141, 141, 141, 141, 141, 141, 143, 143]}}, "density_of_states": {"bin_width_cm-1": 10, "percent_of_modes": [0, 0, 1, 2, 4, 7, 15, 7, 11, 11, 11, 4, 0, 9, 20]}, "mean_frequency_cm-1": 97, "mean_frequency_by_element_cm-1": {"La": 90, "Sb": 106}, "debye_temperature_of_the_mean_frequency_K": 186, "widest_gap_cm-1": 17, "branch_groups": [{"branches": 30, "range_cm-1": [0, 120], "kinetic_energy_percent": {"La": 67, "Sb": 33}}, {"branches": 12, "range_cm-1": [137, 145], "kinetic_energy_percent": {"Sb": 66, "La": 34}}], "zero_point_energy_meV_per_atom": 18.0, "vibrational_free_energy_meV_per_atom": {"50 K": 17, "100 K": 9, "200 K": -21, "298 K": -63, "600 K": -237, "1000 K": -527}, "vibrational_entropy_J_per_K_mol_atoms": {"50 K": 8.1, "100 K": 20.5, "200 K": 36.2, "298 K": 45.9, "600 K": 63.1, "1000 K": 75.8}, "isochoric_heat_capacity_J_per_K_mol_atoms": {"50 K": 13.8, "100 K": 21.0, "200 K": 23.9, "298 K": 24.4, "600 K": 24.8, "1000 K": 24.9}, "isochoric_specific_heat_at_298_K_J_per_g_K": 0.186, "mean_on_site_force_constant_N_per_m": {"La": 74, "Sb": 89}, "rms_displacement_along_one_axis_at_298_K_Å": {"La": 0.101, "Sb": 0.097}, "rms_displacement_along_one_axis_at_0_K_Å": {"La": 0.039, "Sb": 0.039}}, "ground_state": {"method": "r²SCAN+rVV10", "program": "dft", "energy_above_hull_meV_per_atom": 0, "magnetic_order": "none"}, "notes_on_the_results": {"notes": ["The zone's boundary is listed only where a wave doubles the cell. The softest mode there has 63% of its kinetic energy on La and 37% on Sb, and moves the atoms mostly across the wavevector."]}, "run_times": {"this_property": ["r²SCAN+rVV10 single point (14 atoms, 6×6×6 k-mesh): 41 s on 4 vCPUs (AMD EPYC).", "r²SCAN+rVV10 single point, 17 runs: from 53 s (14 atoms, 6×6×6 k-mesh) to 5.1 min (28 atoms, 108 k-points) on 16 vCPUs, summing to 39 min.", "phonopy, phonon spectrum and thermal properties from given force constants (14 atoms): 1 s on 4 vCPUs (AMD EPYC).", "phonopy, phonon density of states from given force constants (14 atoms): 1 s on 4 vCPUs (AMD EPYC).", "phonopy, phonon dispersion from given force constants (14 atoms): 1 s on 4 vCPUs (AMD EPYC).", "Together these used 11 vCPU-hours."]}}